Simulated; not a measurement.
{"formula": "Sr2Pd3Bi4", "space_group": "Fmmm", "property": "optical response and colour of a metal", "method": {"name": "r²SCAN+rVV10", "program": "dft", "known_error": "In our tests on 21 metals, its reflectance near 633 nm missed the measured one by 4 percentage points in the median, but by 19 to 28 in copper, TiN and AuAl₂, and in an earlier test by 38 in VN."}, "notes": ["The spectrum is that of independent particles, without local fields or spin–orbit coupling. The free electrons' damping isn't calculated, but taken as 0.1 eV. The transitions between bands are smeared by 0.1 eV, and their lifetimes, which would smooth peaks and dips, are left out.", "A reflectance is a flat surface's at normal incidence, and the colour is that of its mirror reflection in daylight. They and ε are means over polarisations. The film is free-standing and has that mean ε, and the sunlight is AM1.5G. The sphere is far smaller than the wavelength, and a value for a range is a mean over photon energy.", "The lowest plasmon is taken as the first energy at which ε₁ rises through zero with an ε₂ under 2, or under 5 if that zero is sharp. The strongest peak of energy loss can lie far higher. Over 8 eV ε₁ often grazes zero, so the plasmon can be many eV wide, and another zero could have counted. Its energy hasn't been tested against measurement."], "values": {"unscreened_plasma_energy_of_free_electrons_eV": 2.93, "least_unscreened_plasma_energy_over_polarisations_eV": 2.69, "polarisation_of_plasmon_and_onset": "along b", "lowest_plasmon_eV": 11.11, "interband_onset_eV": null, "reflectance_percent": {"450 nm": 50, "550 nm": 49, "633 nm": 50, "650 nm": 49}, "permittivity_at_633_nm": {"ε1": 1.2, "ε2": 17}, "interband_ε2": {"0.5 eV": 45, "0.75 eV": 38, "1 eV": 28, "1.25 eV": 23, "1.5 eV": 24, "2 eV": 17, "3 eV": 12, "5 eV": 7.1}, "colour_CIELAB": {"L*": 75, "a*": 2, "b*": -1, "C*": 2}, "sunlight_absorbed_by_an_opaque_piece_percent": 47, "daylight_through_a_10_nm_film_percent": 28, "width_of_hyperbolic_range_eV": 0.0, "absorption_of_a_small_sphere_in_water_um2_per_um3": {"400 to 700 nm": 17, "700 to 1350 nm": 6.1}, "mean_interband_ε2_from_800_to_2500_nm": 31}, "structure": {"cell": {"a": 6.086, "b": 10.911, "c": 14.417}, "sites": [["Sr", "8i", 0, 0, 0.3685], ["Pd", "4a", 0, 0, 0], ["Pd", "8e", 0.25, 0.25, 0], ["Bi", "16m", 0, 0.161, 0.1463]], "relaxed_in": "r²SCAN+rVV10", "starting_structure": "a calculated one from the Alexandria database"}, "ground_state": {"method": "r²SCAN+rVV10", "program": "dft", "energy_above_hull_meV_per_atom": 82, "magnetic_order": "none"}, "notes_on_the_results": {"notes": ["The free electrons' plasma energy is 2.93 eV (2.8 along a, 3.2 along b and 2.7 along c). The plasmon is given for light polarised along b, where the crystal conducts best. That polarisation's ε₁ first rises through zero at 1.08 eV, but with an ε₂ of 19 that is too damped to count as a plasmon. The lowest zero that is sharp, or has little loss, is the plasmon at 11.11 eV.", "Up to 8 eV, the mean ε₂ of the transitions between bands has a local peak of 45 at 0.6 eV. For light polarised along b, the ε₂ of the transitions between bands is already over 1 at 0.3 eV, the lowest energy that is looked at, so no onset is given. A clear window, in which it stays under 1 just above the plasmon, is looked for only where the plasmon lies under 5 eV.", "At 633 nm, by axis, ε is 5.2 + 13i along a, −2.7 + 19i along b and 1.2 + 18i along c. Depending on the polarisation, it reflects 42% along a, 56% along b and 51% along c, a contrast of 14 points.", "The absorption of a small sphere of it in water has no strong, clear peak between 0.5 and 5 eV, but rises to 71 μm² per μm³ by 5 eV. The sphere's plasmon needs ε₁ near −3.5 and a small ε₂.", "From 3.59 eV to 4.95 eV, ε₁ is negative for one polarisation and positive for another, and that is the widest of several such stretches. But to count as hyperbolic it has to be larger in size than ε₂ in both, and no such range is 0.05 eV wide. Within that stretch it comes nearest at 4.00 eV, where ε is 1.1 + 7.0i along a, 1.8 + 7.7i along b and −1.9 + 7.8i along c.", "The remaining notes are on the crystal's structure and ground state.", "The crystal lies 82 meV per atom above another structure of this formula, one built by analogy with a form of Ca₂Pd₃Sb₄, in space group I4/mmm."]}, "run_times": {"this_property": ["r²SCAN+rVV10 single point with independent-particle optics (9 atoms, 256 k-points, 128-point k-mesh for the optics, 160 bands, k·p interpolation between the k-points): 3.0 min on 4 vCPUs (Intel Xeon)."]}}